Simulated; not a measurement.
{"formula": "Ag2AuSb", "space_group": "P4/mmm", "property": "orbital make-up of the electronic states", "method": {"name": "r²SCAN, with Löwdin's projections of the states", "program": "our DFT code", "known_error": "In our tests on 61 crystals, our DFT code and VASP agreed within 0.05 eV on a centre and 1 point on a share nine times in ten, but another choice of orbitals often changes a share by 10 to 60% of itself, and typically moves a centre by 0.1 eV, or by 0.3 for an early metal's d and 0.7 for a metal's p."}, "notes": ["Our DFT code projects the states on free atoms' orbitals, made orthogonal by Löwdin's method, and our own script averages over energy, so counts and shares are approximate.", "A shell's centre is the mean energy of the middle 80% of its filled states, over all its element's atoms, and its marks are the means around their 10% and 90% points. Its count includes its share of the bonds, so a formally empty shell has one too.", "Energies are from the Fermi level, and states are counted down to −12 eV, or −17 for Sb 5s and Sb 5p. A shell may have gaps between its marks, so its centre is a mean and needn't be a level. Weight in a distant band can pull a mark far out, and the centre too.", "Densities of states are of both spins, and are converged to about 5%, except beside narrow peaks and in dips. Those at the Fermi level are averaged over about 0.1 eV, so beside a steep edge they take in its tail.", "The rest of the states lies in shells that aren't named, such as most elements' outer s, or in no orbital, as between the atoms. Most metals' empty p shells aren't projected on, so their neighbours' counts and shares take in part of that weight.", "These states are calculated without spin–orbit coupling, which would split Au 5d and Sb 5p."], "values": {"filled_shells": {"Ag 4d": {"electrons_per_atom": 9.9, "centre_eV": -4.9, "lower_mark_eV": -6.1, "upper_mark_eV": -3.6}, "Au 5d": {"electrons_per_atom": 9.7, "centre_eV": -4.63, "lower_mark_eV": -6.1, "upper_mark_eV": -3.1}, "Sb 5s": {"electrons_per_atom": 1.8, "centre_eV": -9.48, "lower_mark_eV": -11.2, "upper_mark_eV": -2.7}, "Sb 5p": {"electrons_per_atom": 3.7, "centre_eV": -3.74, "lower_mark_eV": -6.8, "upper_mark_eV": -0.6}}, "states_at_the_fermi_level_per_eV_per_atom": 0.3, "mean_states_per_eV_per_atom_in_ranges_from_the_fermi_level": {"−1.5 to 0 eV": 0.34, "−0.3 to 0 eV": 0.3, "0 to 0.3 eV": 0.29, "0 to 1.5 eV": 0.28}, "shares_at_the_fermi_level_percent": {"Sb 5p": 47, "Ag 4d": 9, "Au 5d": 7, "Sb 5s": 4, "the rest": 33}, "states_at_the_fermi_level_per_eV_per_atom_of_its_element": {"Ag 4d": 0.052, "Au 5d": 0.082, "Sb 5s": 0.045, "Sb 5p": 0.56}}, "structure": {"cell": {"a": 4.209, "c": 4.361}, "sites": [["Ag", "2e", 0, 0.5, 0.5], ["Au", "1a", 0, 0, 0], ["Sb", "1c", 0.5, 0.5, 0]], "relaxed_in": "r²SCAN", "starting_structure": "a calculated one from the Alexandria database"}, "ground_state": {"method": "r²SCAN", "program": "our DFT code", "energy_above_hull_meV_per_atom": 94, "magnetic_order": "none"}, "notes_on_the_results": {"notes": ["Within 1.5 eV of the Fermi level the density of states, per eV and atom and averaged over about 0.1 eV, is highest (0.39) at the lower end of that range. Within 1.5 eV of the Fermi level it is lowest (0.25) at +0.75 eV."]}, "run_times": {"this_property": ["Our DFT code, r²SCAN single point with density of states (4 atoms, 648 k-points, 3,840-point k-mesh for the density of states): 29 s on 4 vCPUs (Intel Xeon)."]}}